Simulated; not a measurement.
{"material": "amorphous Ge₂₃Sb₂₀S₃₈Te₁₉", "family": "infrared chalcogenide glasses", "design": {"base": "S", "second": "Te", "second_percent": 19, "third": "Sb", "third_percent": 20, "fourth": "Ge", "fourth_percent": 23}, "nominal_atomic_percent": {"Ge": 23.0, "S": 38.0, "Sb": 20.0, "Te": 19.0}, "method": "One cell of this glass, which learned potentials quenched from the melt and DFT then relaxed. One cell's values scatter about the glass's. The melts were cooled under a load, which was chosen to bring six trial glasses near their measured densities. So fast a quench leaves more disorder than a real glass has, and the composition may really crystallise or unmix. VASP then calculated the cells in r²SCAN+rVV10 at one k-point, without spin. A cell counts as relaxed if no force is over 0.15 eV/Å. A learned potential proposes how the ions follow a strain or a field, and directions in which it slides are pinned. That can leave one cell's modulus a fifth too high. The moduli are Voigt's averages, an upper bound. Neighbours are counted within 0.4 Å of the sum of their covalent radii but not across four-membered rings, and their means are over the atoms. The mean bond length averages each kind of bond's median. The formation energy is from the elements' crystals and molecules, whose runs had their own cutoff and k-meshes, with no correction. The electrons' responses are plain r²SCAN's. The spectrum is of independent electrons on a finer mesh, with the empty bands raised by HSE06's shift. Tauc's line is fitted where α is 100,000 to 400,000 per cm. The index is at 1550 nm, from that spectrum alone. The index leaves out the defects' absorption, below the Tauc gap or under 0.25 eV in r²SCAN. A nearly gapless cell's index can be a fifth from the others'.", "check_against_measurements": {"summary": "Against measurements on chalcogenide films and glasses, this method's mean error, and its root-mean-square error in a change, were: density 3% low and 4% (32 cases, and 1 with no value); Young's modulus 14% low and 20% (32 cases); index 7% high and 11% (18 cases); dielectric constant κ 4% high and 24% (8 cases, and 2 with no value); Tauc gap 22% low and 29% (27 cases). Over amorphous materials of all sorts, they were 1% high and 2% for 50 bond lengths, and 1% high and 13% for 53 coordination numbers. Between like materials the Tauc gap did no better than predicting no change. There were too few cases to judge dielectric constant κ. No formation energy or thermal conductivity was compared.", "properties": {"density": {"bar": "met", "least_change_taken_as_resolved": "10%"}, "Young's modulus": {"bar": "missed, with an error in a change of 20%, against a bar of 13% and 44% for predicting no change", "least_change_taken_as_resolved": "22%"}, "refractive index": {"bar": "missed, with an error in a change of 11%, against a bar of 3.5% and 22% for predicting no change", "least_change_taken_as_resolved": "13%"}, "mean bond length": {"bar": "missed, with an error in a change of 2.7% among films, against a bar of 2% and 22% for predicting no change", "least_change_taken_as_resolved": "4%"}, "mean coordination number": {"bar": "missed, with an error in a change of 13% (15% among films), against a bar of 10% and 69% for predicting no change", "least_change_taken_as_resolved": "17%"}}, "failed": {"Tauc gap, between like materials": "an error in a change of 29%, against a bar of 9% and 24% for predicting no change"}}, "atoms_in_the_cell": {"Ge": 23, "S": 38, "Sb": 20, "Te": 19}, "density_g_per_cm3": 4.402, "youngs_modulus_gpa": 20.756, "mean_coordination": 2.72, "mean_bond_length_angstrom": 2.517, "formation_energy_ev_per_atom": -0.127, "bulk_modulus_gpa": 18.102, "shear_modulus_gpa": 7.929, "failures": [], "structure_from_the_learned_potential": {"cubic_cell_side_angstrom": 14.245, "positions_angstrom": {"Ge": [[5.897, 9.82, 1.401], [5.299, 5.706, 1.973], [12.97, 3.571, 5.074], [12.714, 6.258, 3.581], [7.832, 10.17, 5.797], [10.18, 1.29, 5.351], [12.625, 2.913, 1.792], [3.31, 6.715, 10.066], [5.878, 11.773, 4.118], [4.897, 0.373, 12.906], [4.216, 0.168, 5.549], [1.674, 7.869, 8.553], [5.879, 11.641, 12.356], [12.255, 11.851, 5.022], [6.362, 2.897, 5.183], [13.486, 8.932, 10.959], [13.542, 8.468, 6.145], [14.213, 0.806, 7.043], [9.886, 8.491, 0.705], [12.098, 8.119, 1.893], [1.332, 14.149, 5.129], [3.601, 4.242, 12.908], [8.491, 1.943, 8.423]], "S": [[4.753, 1.065, 7.504], [6.704, 13.222, 13.669], [6.162, 6.375, 13.316], [4.945, 9.958, 13.438], [7.797, 7.065, 9.69], [12.639, 10.219, 2.434], [2.851, 12.646, 5.853], [2.751, 2.305, 12.074], [5.758, 10.895, 6.237], [9.328, 10.924, 7.27], [4.448, 11.401, 2.537], [12.554, 4.808, 10.562], [3.323, 13.988, 0.252], [10.002, 13.58, 4.093], [10.576, 2.176, 9.206], [11.437, 8.674, 5.503], [11.619, 5.309, 5.359], [11.141, 4.788, 1.729], [0.033, 10.636, 6.292], [8.358, 0.049, 7.312], [13.911, 3.049, 7.014], [0.287, 7.55, 4.41], [10.477, 1.048, 0.697], [13.98, 0.399, 14.01], [6.082, 13.983, 4.4], [12.211, 1.731, 4.161], [9.637, 3.664, 12.477], [8.213, 7.986, 5.915], [8.285, 7.633, 2.005], [14.185, 4.369, 3.308], [7.901, 10.885, 3.695], [13.371, 10.703, 12.543], [1.259, 9.772, 9.781], [13.594, 7.439, 0.396], [12.015, 10.097, 9.365], [2.794, 1.44, 4.382], [4.592, 8.601, 10.229], [13.842, 7.164, 7.923]], "Sb": [[13.148, 2.636, 11.691], [13.83, 11.522, 8.627], [1.325, 3.107, 10.23], [8.636, 0.253, 2.277], [12.146, 5.569, 13.838], [1.334, 10.543, 13.719], [0.861, 10.58, 2.398], [6.186, 13.535, 8.496], [1.66, 13.312, 12.873], [10.192, 4.407, 10.183], [10.25, 10.827, 11.935], [8.777, 1.286, 12.71], [7.134, 8.298, 11.683], [10.044, 8.567, 7.544], [5.032, 5.121, 8.772], [6.129, 4.26, 12.029], [11.992, 13.274, 14.138], [7.762, 5.498, 0.883], [5.843, 7.875, 8.177], [3.016, 6.081, 4.971]], "Te": [[3.536, 3.888, 1.285], [11.106, 13.532, 11.471], [4.058, 12.6, 10.798], [2.947, 4.265, 7.117], [7.731, 11.088, 10.527], [1.291, 0.43, 9.225], [6.583, 2.448, 0.023], [3.128, 8.521, 6.453], [9.852, 7.531, 12.496], [12.01, 13.651, 7.176], [0.116, 3.853, 13.932], [6.736, 1.419, 10.341], [5.829, 5.551, 4.564], [14.05, 13.18, 3.227], [8.584, 2.837, 3.483], [7.901, 4.07, 7.08], [2.092, 6.308, 12.303], [3.996, 7.928, 2.051], [9.17, 10.99, 0.328]]}}, "structure_relaxed_by_dft": {"cubic_cell_side_angstrom": 14.298, "positions_angstrom": {"Ge": [[5.972, 10.027, 1.335], [5.374, 5.799, 1.96], [13.097, 3.446, 5.269], [12.889, 6.004, 3.535], [7.91, 10.27, 5.756], [10.06, 1.358, 5.371], [12.905, 2.761, 1.986], [3.341, 6.77, 10.06], [5.852, 11.856, 4.142], [4.842, 0.425, 12.87], [4.208, 0.201, 5.651], [1.748, 7.938, 8.539], [5.9, 11.731, 12.301], [12.386, 11.696, 4.96], [6.327, 2.915, 5.175], [13.608, 8.954, 10.955], [13.685, 8.433, 6.099], [14.247, 0.678, 7.192], [9.991, 8.663, 0.623], [11.992, 8.211, 2.187], [1.328, 14.192, 5.248], [3.595, 4.295, 12.919], [8.456, 1.923, 8.463]], "S": [[4.698, 1.133, 7.605], [6.682, 13.342, 13.613], [6.097, 6.481, 13.347], [4.975, 10.064, 13.441], [7.779, 6.934, 9.761], [12.632, 10.463, 2.314], [2.873, 12.703, 5.965], [2.663, 2.327, 12.223], [5.824, 10.972, 6.253], [9.445, 10.987, 7.221], [4.417, 11.526, 2.547], [12.579, 4.859, 10.624], [3.319, 14.098, 0.242], [9.967, 13.634, 4.138], [10.552, 2.127, 9.244], [11.549, 8.576, 5.508], [11.856, 5.208, 5.559], [11.297, 4.556, 1.862], [0.081, 10.623, 6.25], [8.286, 0.018, 7.392], [13.893, 2.882, 7.285], [0.421, 7.701, 4.323], [10.482, 0.982, 0.71], [13.971, 0.383, 14.142], [6.061, 14.083, 4.468], [12.205, 1.666, 4.325], [9.746, 3.622, 12.517], [8.314, 8.088, 5.835], [8.209, 7.841, 1.831], [0.226, 3.963, 3.599], [7.877, 10.968, 3.638], [13.496, 10.77, 12.518], [1.322, 9.806, 9.783], [13.6, 7.453, 0.694], [12.113, 10.14, 9.346], [2.752, 1.476, 4.524], [4.679, 8.649, 10.187], [14.019, 7.159, 7.897]], "Sb": [[13.226, 2.708, 11.695], [13.879, 11.587, 8.572], [1.389, 3.029, 10.213], [8.647, 0.153, 2.296], [12.202, 5.612, 14.103], [1.333, 10.569, 13.743], [0.79, 10.603, 2.392], [6.086, 13.594, 8.628], [1.583, 13.402, 13.001], [10.224, 4.375, 10.22], [10.235, 10.919, 11.843], [8.812, 1.266, 12.721], [7.229, 8.319, 11.691], [10.128, 8.614, 7.516], [4.98, 5.095, 8.713], [6.153, 4.331, 12.033], [11.964, 13.286, 14.258], [7.814, 5.691, 0.765], [5.92, 7.825, 8.185], [2.952, 6.268, 4.887]], "Te": [[3.562, 4.011, 1.261], [11.199, 13.609, 11.538], [3.996, 12.699, 10.831], [2.821, 4.432, 7.064], [7.714, 11.163, 10.412], [1.132, 0.268, 9.484], [6.599, 2.527, 14.229], [3.269, 8.608, 6.485], [9.919, 7.554, 12.482], [12.048, 13.56, 7.2], [0.122, 3.885, 13.98], [6.704, 1.499, 10.43], [5.834, 5.59, 4.56], [14.126, 13.221, 3.334], [8.517, 2.792, 3.426], [7.96, 4.046, 7.037], [2.041, 6.321, 12.248], [4.16, 8.079, 2.099], [9.096, 11.127, 0.129]]}}, "run_times": ["melt and quench on a learned NEP in LAMMPS, and an anneal on PET-MAD-S 1.6, 6 runs (100 atoms): 1,411 to 1,464 s each on 4 vCPUs (AMD EPYC).", "r²SCAN+rVV10 relaxation in VASP, 6 runs (100 atoms): 407 to 2,114 s each on 16 vCPUs (AMD EPYC, Intel Xeon).", "r²SCAN response to a field in VASP, 4 runs (100 atoms): 1,486 to 2,414 s each on 16 vCPUs (AMD EPYC, Intel Xeon).", "r²SCAN+rVV10 force constants in VASP, 4 runs (100 atoms): 407 to 925 s each on 16 vCPUs (AMD EPYC, Intel Xeon).", "r²SCAN+rVV10 elastic constants in VASP, 6 runs (100 atoms): 751 to 1,863 s each on 16 vCPUs (AMD EPYC, Intel Xeon).", "HSE06 levels in VASP, 4 runs (100 atoms): 161 to 401 s each on 16 vCPUs (AMD EPYC, Intel Xeon).", "r²SCAN optical spectrum in VASP, 4 runs (100 atoms): 466 to 956 s each on 16 vCPUs (AMD EPYC, Intel Xeon)."]}